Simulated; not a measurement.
{"formula": "Au3Ge2Sb2", "space_group": "C2/m", "property": "Mössbauer parameters", "of": {"nucleus": "197Au"}, "method": {"name": "r²SCAN", "program": "dft", "known_error": "Those of linear gold(I) were 11 to 38% too small, and those of square-planar gold(III) up to 1.9 mm/s off, most of all where the measured one is near zero."}, "notes": ["Spin–orbit coupling is left out, which can move the gradients at and beside Au and Sb. In our tests it moved some heavy elements' by next to nothing, and Bi's in Bi₂Se₃ by over half.", "The line was fitted to shifts from −1.47 to +2.45 mm/s, so one outside that range may be further off."], "structure": {"cell": {"a": 12.969, "b": 4.334, "c": 5.672, "beta": 90.13}, "sites": [["Au", "2a", 0, 0, 0], ["Au", "4i", 0.3185, 0, 0.5253], ["Ge", "4i", 0.0885, 0, 0.413], ["Sb", "4i", 0.3649, 0, 0.0298]], "relaxed_in": "r²SCAN", "starting_structure": "a calculated one from the Alexandria database"}, "values": {"sites": {"Au1": {"isomer_shift_mm_per_s": null, "quadrupole_splitting_mm_per_s": 1.89, "Vzz_1e21_V_per_m2": 17.7, "asymmetry": 0.24, "Vzz_axis": "at 55° to its shortest bond (to Ge)"}, "Au2": {"isomer_shift_mm_per_s": null, "quadrupole_splitting_mm_per_s": -2.07, "Vzz_1e21_V_per_m2": -18.6, "asymmetry": 0.57, "Vzz_axis": "along b"}}}, "ground_state": {"method": "r²SCAN", "program": "dft", "energy_above_hull_meV_per_atom": 90, "magnetic_order": "none"}, "notes_on_the_results": {"notes": ["The parameters are for atoms at rest. Velocities are for the γ ray of 77.3 keV. The splitting has the sign of eQVzz, for the ground level's tabulated quadrupole moment Q of +547 mb (Stone, IAEA, INDC(NDS)-0833, 2021). A site's number counts its element's sites in the structure's order.", "At Au1 the isomer shift comes out as +3.39 mm/s.", "At Au2 the isomer shift comes out as +2.92 mm/s.", "By Löwdin's projections in the DFT code, Au1's d orbitals hold 9.53 electrons, and dxy + dx²−y² − (dxz + dyz)/2 − dz² is −0.08, with z along the axis of Vzz; Au2's d orbitals hold 9.60 electrons, and dxy + dx²−y² − (dxz + dyz)/2 − dz² is +0.08, with z along the axis of Vzz. These counts move charge from anions to cations, so they compare only between sites with like neighbours, and to about 0.03 electron. A positive imbalance makes Vzz more positive, but uneven p orbitals, which aren't counted, often outweigh it.", "The isomer shift is against a source in Pt, from the density at the nucleus by a straight line that is fitted to the measured shifts of 12 sites. It misses those by nearly a fifth of their range, so the shift isn't given as a value.", "The remaining notes are on the crystal's structure and ground state.", "The crystal's relaxation began in space group P-1 with 7 atoms in the primitive cell, and ended within 0.03 Å of the higher symmetry of space group C2/m."]}, "run_times": {"this_property": ["r²SCAN single point with electric field gradients (7 atoms, 2,560 k-points): 2.9 min on 16 vCPUs (Intel Xeon).", "r²SCAN single point with electric field gradients on a coarser k-mesh as a check (7 atoms, 1,152 k-points): 38 s on 16 vCPUs (Intel Xeon).", "r²SCAN single point (7 atoms, 600 k-points): 20 s on 16 vCPUs (AMD EPYC).", "Together these used 62 vCPU-minutes."]}}